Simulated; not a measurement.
{"formula": "MgZnTeSe", "space_group": "R3m", "property": "surface energy and band edges", "of": {"face": "(0 1 -1 2)", "terminations": ["half a plane of Mg, with TeSe at 2.56 Å beneath it as cut", "half a plane of Mg, with Zn at 0.08 Å beneath it as cut"]}, "method": {"name": "r²SCAN+rVV10 on a slab", "program": "dft"}, "notes": ["The cut leaves half of one plane on each side, and a face that ends in a whole plane can have very different values.", "The cut breaks 4.8 Mg–Se (2.58 Å), 3.2 Zn–Te (2.63 Å) and 1.6 Mg–Te (2.80 Å) bonds per nm², for the two new faces together.", "The slab's two sides differ, so its energy and stress are their means, and any pair of numbers is in the order of the terminations.", "The slab is bare and stoichiometric. A learned potential (PET-OMat) chose its cut.", "The values leave out spin–orbit coupling.", "The remaining notes are on the crystal's structure and ground state.", "The gap in r²SCAN+rVV10 is typically 20 to 30% too narrow, by our tests.", "With spin–orbit coupling a gap in r²SCAN+rVV10 is usually too narrow, so it needn't be nearer the real one than the gap without."], "caution": "Some of these results are doubtful; see the notes after them.", "structure": {"cell": {"a": 4.263, "c": 20.817}, "sites": [["Mg", "3a", 0, 0, 0], ["Zn", "3a", 0, 0, 0.4881], ["Te", "3a", 0, 0, 0.8654], ["Se", "3a", 0, 0, 0.37]], "relaxed_in": "r²SCAN+rVV10", "starting_structure": "a calculated one, made by putting other elements into a structure from the Materials Project or the Crystallography Open Database and relaxing it with the learned potential PET-OMat", "slab": {"atoms": 48, "thickness_A": 20.9, "surface_cell": {"a": 7.36, "b": 8.53, "gamma": 90.0}}}, "values": {"mean_surface_energy_J_per_m2": null, "ionisation_energy_eV": null, "electron_affinity_eV": null}, "ground_state": {"method": "r²SCAN+rVV10", "program": "dft", "energy_above_hull_meV_per_atom": 38, "magnetic_order": "none"}, "notes_on_the_results": {"notes": ["As cut, the slab has an electric field inside, from a polar cut or from charge that passes between its sides, and it wasn't relaxed. Another termination of this face needn't have one. Such a field tilts a slab's levels, and makes its energy depend on its thickness. So its figures are unreliable, and none is given as a value."], "on_the_method": {"known_error": "None applies, since it gives no value."}}, "run_times": {"this_property": ["The learned potential PET-OMat, first guess at the structure, which DFT may not use (4 atoms): 7 s on 4 vCPUs (AMD EPYC).", "The learned potential PET-OMat, screening and relaxations of candidate slabs, 4 runs (at most 128 atoms): from 26 s (1 face) to 2.4 min (12 faces) on 16 vCPUs, summing to 4.3 min.", "r²SCAN+rVV10 single point, 7 runs: from 17 s (40 atoms, 10 k-points, cell with vacuum) to 2.1 min (48 atoms, 56 k-points, cell with vacuum) on 16 vCPUs (AMD EPYC), summing to 4.8 min.", "r²SCAN+rVV10 single point, 5 runs: from 15 s (4 atoms, 120 k-points) to 60 s (20 atoms, 15 k-points, cell with vacuum) on 4 vCPUs, summing to 2.5 min.", "r²SCAN+rVV10 single point, 3 runs: from 7 s (4 atoms, 108 k-points) to 41 s (28 atoms, 9 k-points, cell with vacuum) on 4 vCPUs, summing to 66 s.", "r²SCAN+rVV10 relaxation in a fixed cell (28 atoms, 9 k-points, cell with vacuum, 4 steps): 64 s on 4 vCPUs (Intel Xeon 6975P-C).", "r²SCAN+rVV10 relaxation in a fixed cell, 2 runs (cell with vacuum, 5 steps): 32 s (28 atoms, 8 k-points) and 38 s (40 atoms, 9 k-points) on 16 vCPUs (AMD EPYC).", "r²SCAN+rVV10 relaxation in a fixed cell (20 atoms, 8 k-points, cell with vacuum, 5 steps): 56 s on 4 vCPUs (Intel Xeon Platinum 8488C).", "r²SCAN+rVV10 single point with band energies, 2 runs (cell with vacuum): 48 s (28 atoms, 15 k-points, bands at 26 k-points) and 52 s (40 atoms, 9 k-points, bands at 20 k-points) on 16 vCPUs (AMD EPYC).", "r²SCAN+rVV10 single point with band energies, 2 runs (4 atoms, bands at 1 k-point): 6 s (64 k-points) and 7 s (108 k-points) on 4 vCPUs (AMD EPYC).", "HSE06 single point, 3 runs: from 8 s (4 atoms, 108 k-points) to 41 s (28 atoms, 4 k-points, cell with vacuum) on 16 vCPUs (AMD EPYC), summing to 87 s.", "Together these used 4.0 vCPU-hours.", "These runs were for 4 cuts of its faces together."]}}